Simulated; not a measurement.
{"formula": "Ta4NbMn5", "space_group": "P4/mmm", "property": "plasma frequency and Fermi velocity", "method": {"name": "r²SCAN", "program": "The DFT code and BoltzTraP2 26.3.1", "known_error": "In our tests on 28 metals, its plasma frequencies missed the measured ones by 13% in the median and were mostly too high, most of all in the magnets Fe and FeSn, at 1.7 and 2.6 times the measured."}, "notes": ["BoltzTraP2 interpolated the bands from 13120 irreducible k-points. The sums over the Fermi surface are at 300 K, without spin–orbit coupling. The plasma frequency is Drude's, unscreened. All electrons are taken to have one mean free path λ, which isn't calculated. Correlations that make electrons heavier are left out."], "values": {"plasma_frequency_eV": 4.39, "rms_fermi_velocity_1e5_m_per_s": 6.7, "resistivity_times_mean_free_path_1e-16_ohm_m2": 17.5, "lowest_plasma_frequency_eV": 4.12, "highest_plasma_frequency_eV": 4.52, "resistivity_times_mean_free_path_along_best_axis_1e-16_ohm_m2": 16.6, "resistivity_times_mean_free_path_along_worst_axis_1e-16_ohm_m2": 19.5}, "structure": {"cell": {"a": 3.046, "c": 15.233}, "sites": [["Ta", "2g", 0, 0, 0.2002], ["Ta", "2g", 0, 0, 0.4001], ["Nb", "1a", 0, 0, 0], ["Mn", "1d", 0.5, 0.5, 0.5], ["Mn", "2h", 0.5, 0.5, 0.1003], ["Mn", "2h", 0.5, 0.5, 0.3002]], "relaxed_in": "r²SCAN", "starting_structure": "a calculated one from the Open Quantum Materials Database"}, "ground_state": {"method": "r²SCAN", "program": "dft", "energy_above_hull_meV_per_atom": 10, "magnetic_order": "none"}, "notes_on_the_results": {"notes": ["The plasma frequency is 4.52 eV in the ab plane and 4.12 along c, with a root mean square of 4.39. On their own k-mesh, these sums have 0.23 states per eV and atom at the Fermi level.", "The resistivity times λ is 16.6 × 10⁻¹⁶ Ω m² in the ab plane and 19.5 along c, with a harmonic mean of 17.5."]}, "run_times": {"this_property": ["r²SCAN single point with band energies (10 atoms, 324 k-points, bands at 63 k-points): 14 s on 4 vCPUs (AMD EPYC).", "r²SCAN single point with band energies, 27 runs (10 atoms, 324 k-points): from 8 s (bands at 144 k-points) to 31 s (bands at 1,192 k-points) on 16 vCPUs (AMD EPYC), summing to 9.8 min.", "BoltzTraP2, band interpolation and Boltzmann transport, 5 runs (10 atoms): from 6 s (7 bands, 63 irreducible k-points) to 43 s (9 bands, 2,384 irreducible k-points) on 4 vCPUs (AMD EPYC), summing to 76 s.", "BoltzTraP2, band interpolation and Boltzmann transport, 2 runs (10 atoms, 9 bands): 3.5 min (6,262 irreducible k-points) and 15 min (13,120 irreducible k-points) on 32 vCPUs.", "Together these used 12 vCPU-hours."]}}